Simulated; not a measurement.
{"formula": "CsBaMg2F7", "space_group": "P4/mmm", "property": "refractive index and optical absorption", "method": {"name": "r²SCAN by independent particles, moved to HSE06's gap, without excitons, local fields, phonons or spin–orbit coupling", "program": "dft", "known_error": "In our tests on 54 crystals with direct gaps over 1.2 eV, it missed the refractive index measured below the gap by 3% on average, while Abbe numbers were about a quarter too high, and absorption near the edge was often only half the measured."}, "notes": ["The onsets rest on HSE06's gap, which is too narrow in such halides, and leave out excitons, which lower a real edge and so take back part of that error. In our tests on five, that gap lay from 1.5 eV under the measured edge of absorption to 0.3 above it.", "The remaining notes are on the crystal's structure and ground state.", "The gap of a halide in r²SCAN is typically 25 to 35% too narrow, by our tests."], "values": {"refractive_index_at_long_wavelengths": 1.47, "electronic_permittivity": 2.15, "refractive_index_at_589_nm": 1.47, "refractive_index_at_589_nm_by_polarisation": {"across c": 1.48, "along c": 1.47}, "birefringence_at_long_wavelengths": 0.007, "birefringence_at_589_nm": 0.008, "abbe_number": 97, "onset_of_direct_absorption_at_1_per_μm_eV": 8.53, "onset_above_band_gap_eV": 0.13, "onset_of_direct_absorption_at_10_per_μm_eV": 10.05, "direct_absorption_at_589_nm_per_μm": 0, "efficiency_of_an_ideal_solar_cell_0.5_μm_thick_by_direct_absorption_percent": 0.0}, "structure": {"cell": {"a": 3.936, "c": 11.327}, "sites": [["Cs", "1a", 0, 0, 0], ["Ba", "1b", 0, 0, 0.5], ["Mg", "2h", 0.5, 0.5, 0.2944], ["F", "1d", 0.5, 0.5, 0.5], ["F", "2h", 0.5, 0.5, 0.1313], ["F", "4i", 0, 0.5, 0.3314]], "relaxed_in": "r²SCAN", "starting_structure": "a calculated one from the Alexandria database"}, "ground_state": {"method": "r²SCAN", "program": "dft", "energy_above_hull_meV_per_atom": 29, "magnetic_order": "none"}, "notes_on_the_results": {"notes": ["Every transition is moved up by 1.27 eV, which makes the least direct gap 8.47 eV, as in HSE06. The band gap in HSE06 is 8.40 eV, and without phonons nothing is absorbed between the two.", "The transition across r²SCAN's least direct gap, at Γ, is allowed: its Kane energy 2|p|²/m is 1.72 eV, as a mean over polarisations (2.6 across c and 0.00 along c). That is summed over the 2 transitions within about 0.03 eV of the lowest.", "Some polarisation reaches 1 per μm at 8.50 eV, and at 8.86 eV all of them do, a spread of 0.36 eV. By axis, it is first reached at 8.50 eV across c and 8.86 eV along c.", "Up to 15 eV, the mean ε₂, smoothed by 0.1 eV, has 5 peaks, of which the lowest in energy and the most prominent are 1.0 at 10.4 eV, 2.4 at 12.0 eV, 2.0 at 12.9 eV and 2.5 at 14.8 eV."]}, "run_times": {"this_property": ["HSE06 single point with band energies (11 atoms, 36 k-points, bands at 4 k-points): 13 s on 16 vCPUs (Intel Xeon).", "r²SCAN single point with independent-particle optics (11 atoms, 100 k-points, 50-point k-mesh for the optics, 91 bands, k·p interpolation between the k-points): 56 s on 4 vCPUs (Intel Xeon).", "r²SCAN single point with independent-particle optics (11 atoms, 100 k-points, 1 k-point for the optics, 32 empty bands): 13 s on 4 vCPUs (Intel Xeon).", "Together these used 8.1 vCPU-minutes."]}}